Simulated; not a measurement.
{"series": "Responses to fields and strains: GaN with 4 X on cation sites, in a cell of 48 formula units, as a film at +1% strain", "what_changes": "the element X", "about": "These values are gathered from the members' own records, and the series may have further members that aren't given here. A pair of members is compared in the methods that have both. The methods disagree on it if two put it in opposite orders, each by more than any stated margin, and it's otherwise too close to tell if one is within that margin. Signs are counted likewise. A percentage is null where the mean size is within the margin. Agreement between methods doesn't show that they're right.", "quantities": [{"quantity": "the wurtzite phase's static permittivity along c", "methods_and_checks": ["DFT, for one domain at 0 K, from structures that the learned potential PET-MAD proposed. Each functional has its own relaxations. Against measurements, the static permittivity of stress-free cells in r²SCAN+rVV10 had errors of +0 to +1% (2 values) in GaN."], "members": [{"member": "Sc", "r²SCAN+rVV10": 11.33, "r²SCAN": 11.41, "PBEsol": 12.01, "LDA": 11.55}, {"member": "B", "r²SCAN+rVV10": 10.97, "r²SCAN": 11.07, "PBEsol": 11.53, "LDA": 11.02}, {"member": "Y", "r²SCAN+rVV10": 11.82, "r²SCAN": 11.9, "PBEsol": 12.56, "LDA": 12.06}, {"member": "Gd", "r²SCAN+rVV10": 11.84, "r²SCAN": 11.93, "PBEsol": 12.58, "LDA": 12.09}, {"member": "La", "r²SCAN+rVV10": 12.56, "r²SCAN": 12.67, "PBEsol": 13.4, "LDA": 12.88}, {"member": "Lu", "r²SCAN+rVV10": 11.37, "r²SCAN": 11.44, "PBEsol": 12.04, "LDA": 11.56}, {"member": "In", "r²SCAN+rVV10": 11.01, "r²SCAN": 11.1, "PBEsol": 11.73, "LDA": 11.2}], "agreement": {"margin": 0.05, "all methods": {"on_each_member's_sign": {"agree": 7, "disagree": 0}, "on_each_pair's_order": {"agree": 18, "disagree": 0, "too_close_to_tell": 3}}, "r²SCAN against r²SCAN+rVV10": {"on_each_member's_sign": {"agree": 7, "disagree": 0}, "on_each_pair's_order": {"agree": 18, "disagree": 0, "too_close_to_tell": 3}, "mean_difference": 0.0886, "mean_absolute_difference_as_percent_of_the_mean_size": 0.8, "mean_absolute_difference_in_changes_between_members_as_percent_of_their_mean_size": 2.5}, "PBEsol against r²SCAN+rVV10": {"on_each_member's_sign": {"agree": 7, "disagree": 0}, "on_each_pair's_order": {"agree": 18, "disagree": 0, "too_close_to_tell": 3}, "mean_difference": 0.707, "mean_absolute_difference_as_percent_of_the_mean_size": 6.1, "mean_absolute_difference_in_changes_between_members_as_percent_of_their_mean_size": 15.0}, "LDA against r²SCAN+rVV10": {"on_each_member's_sign": {"agree": 7, "disagree": 0}, "on_each_pair's_order": {"agree": 18, "disagree": 0, "too_close_to_tell": 3}, "mean_difference": 0.209, "mean_absolute_difference_as_percent_of_the_mean_size": 1.8, "mean_absolute_difference_in_changes_between_members_as_percent_of_their_mean_size": 14.2}}}, {"quantity": "the wurtzite phase's e33, in C/m²", "methods_and_checks": ["DFT, for one domain at 0 K, from structures that the learned potential PET-MAD proposed. Each functional has its own relaxations. This quantity wasn't checked against measurements in GaN."], "members": [{"member": "Sc", "r²SCAN+rVV10": 1.16, "r²SCAN": 1.09, "PBEsol": 1.12, "LDA": 1.19}, {"member": "B", "r²SCAN+rVV10": 0.76, "r²SCAN": 0.69, "PBEsol": 0.76, "LDA": 0.83}, {"member": "Y", "r²SCAN+rVV10": 1.28, "r²SCAN": 1.21, "PBEsol": 1.26, "LDA": 1.34}, {"member": "Gd", "r²SCAN+rVV10": 1.2, "r²SCAN": 1.13, "PBEsol": 1.19, "LDA": 1.26}, {"member": "La", "r²SCAN+rVV10": 1.04, "r²SCAN": 0.98, "PBEsol": 1.05, "LDA": 1.11}, {"member": "Lu", "r²SCAN+rVV10": 1.22, "r²SCAN": 1.14, "PBEsol": 1.17, "LDA": 1.24}, {"member": "In", "r²SCAN+rVV10": 0.96, "r²SCAN": 0.9, "PBEsol": 0.91, "LDA": 0.97}], "agreement": {"margin": 0.015, "all methods": {"on_each_member's_sign": {"agree": 7, "disagree": 0}, "on_each_pair's_order": {"agree": 20, "disagree": 1}}, "r²SCAN against r²SCAN+rVV10": {"on_each_member's_sign": {"agree": 7, "disagree": 0}, "on_each_pair's_order": {"agree": 20, "disagree": 0, "too_close_to_tell": 1}, "mean_difference": -0.0686, "mean_absolute_difference_as_percent_of_the_mean_size": 6.3, "mean_absolute_difference_in_changes_between_members_as_percent_of_their_mean_size": 3.6}, "PBEsol against r²SCAN+rVV10": {"on_each_member's_sign": {"agree": 7, "disagree": 0}, "on_each_pair's_order": {"agree": 20, "disagree": 1}, "mean_difference": -0.0229, "mean_absolute_difference_as_percent_of_the_mean_size": 2.4, "mean_absolute_difference_in_changes_between_members_as_percent_of_their_mean_size": 13.8}, "LDA against r²SCAN+rVV10": {"on_each_member's_sign": {"agree": 7, "disagree": 0}, "on_each_pair's_order": {"agree": 20, "disagree": 1}, "mean_difference": 0.0457, "mean_absolute_difference_as_percent_of_the_mean_size": 4.2, "mean_absolute_difference_in_changes_between_members_as_percent_of_their_mean_size": 13.8}}}, {"quantity": "the wurtzite phase's d33 with its plane clamped, in pm/V", "methods_and_checks": ["DFT, for one domain at 0 K, from structures that the learned potential PET-MAD proposed. Each functional has its own relaxations. This quantity wasn't checked against measurements in GaN."], "members": [{"member": "Sc", "r²SCAN+rVV10": 3.51, "r²SCAN": 3.32, "PBEsol": 3.56, "LDA": 3.57}, {"member": "B", "r²SCAN+rVV10": 1.91, "r²SCAN": 1.75, "PBEsol": 2.01, "LDA": 2.04}, {"member": "Y", "r²SCAN+rVV10": 4.03, "r²SCAN": 3.87, "PBEsol": 4.24, "LDA": 4.21}, {"member": "Gd", "r²SCAN+rVV10": 3.74, "r²SCAN": 3.57, "PBEsol": 3.95, "LDA": 3.91}, {"member": "La", "r²SCAN+rVV10": 3.22, "r²SCAN": 3.07, "PBEsol": 3.47, "LDA": 3.42}, {"member": "Lu", "r²SCAN+rVV10": 3.77, "r²SCAN": 3.57, "PBEsol": 3.83, "LDA": 3.8}, {"member": "In", "r²SCAN+rVV10": 2.67, "r²SCAN": 2.52, "PBEsol": 2.66, "LDA": 2.65}], "agreement": {"margin": 0.05, "all methods": {"on_each_member's_sign": {"agree": 7, "disagree": 0}, "on_each_pair's_order": {"agree": 20, "disagree": 0, "too_close_to_tell": 1}}, "r²SCAN against r²SCAN+rVV10": {"on_each_member's_sign": {"agree": 7, "disagree": 0}, "on_each_pair's_order": {"agree": 20, "disagree": 0, "too_close_to_tell": 1}, "mean_difference": -0.169, "mean_absolute_difference_as_percent_of_the_mean_size": 5.2, "mean_absolute_difference_in_changes_between_members_as_percent_of_their_mean_size": 2.6}, "PBEsol against r²SCAN+rVV10": {"on_each_member's_sign": {"agree": 7, "disagree": 0}, "on_each_pair's_order": {"agree": 20, "disagree": 0, "too_close_to_tell": 1}, "mean_difference": 0.124, "mean_absolute_difference_as_percent_of_the_mean_size": 3.9, "mean_absolute_difference_in_changes_between_members_as_percent_of_their_mean_size": 13.8}, "LDA against r²SCAN+rVV10": {"on_each_member's_sign": {"agree": 7, "disagree": 0}, "on_each_pair's_order": {"agree": 20, "disagree": 0, "too_close_to_tell": 1}, "mean_difference": 0.107, "mean_absolute_difference_as_percent_of_the_mean_size": 3.5, "mean_absolute_difference_in_changes_between_members_as_percent_of_their_mean_size": 11.8}}}, {"quantity": "the wurtzite phase's thickness coupling kt², in %", "methods_and_checks": ["DFT, for one domain at 0 K, from structures that the learned potential PET-MAD proposed. Each functional has its own relaxations. This quantity wasn't checked against measurements in GaN."], "members": [{"member": "Sc", "r²SCAN+rVV10": 3.9, "r²SCAN": 3.5, "PBEsol": 3.6, "LDA": 4.0}, {"member": "B", "r²SCAN+rVV10": 1.5, "r²SCAN": 1.2, "PBEsol": 1.5, "LDA": 1.7}, {"member": "Y", "r²SCAN+rVV10": 4.7, "r²SCAN": 4.3, "PBEsol": 4.6, "LDA": 5.0}, {"member": "Gd", "r²SCAN+rVV10": 4.1, "r²SCAN": 3.7, "PBEsol": 4.0, "LDA": 4.4}, {"member": "La", "r²SCAN+rVV10": 2.9, "r²SCAN": 2.6, "PBEsol": 3.0, "LDA": 3.2}, {"member": "Lu", "r²SCAN+rVV10": 4.4, "r²SCAN": 3.9, "PBEsol": 4.0, "LDA": 4.4}, {"member": "In", "r²SCAN+rVV10": 2.6, "r²SCAN": 2.3, "PBEsol": 2.3, "LDA": 2.5}], "agreement": {"margin": 0.15, "all methods": {"on_each_member's_sign": {"agree": 7, "disagree": 0}, "on_each_pair's_order": {"agree": 20, "disagree": 0, "too_close_to_tell": 1}}, "r²SCAN against r²SCAN+rVV10": {"on_each_member's_sign": {"agree": 7, "disagree": 0}, "on_each_pair's_order": {"agree": 21, "disagree": 0}, "mean_difference": -0.371, "mean_absolute_difference_as_percent_of_the_mean_size": 10.8, "mean_absolute_difference_in_changes_between_members_as_percent_of_their_mean_size": 6.3}, "PBEsol against r²SCAN+rVV10": {"on_each_member's_sign": {"agree": 7, "disagree": 0}, "on_each_pair's_order": {"agree": 20, "disagree": 0, "too_close_to_tell": 1}, "mean_difference": -0.157, "mean_absolute_difference_as_percent_of_the_mean_size": 5.4, "mean_absolute_difference_in_changes_between_members_as_percent_of_their_mean_size": 16.0}, "LDA against r²SCAN+rVV10": {"on_each_member's_sign": {"agree": 7, "disagree": 0}, "on_each_pair's_order": {"agree": 20, "disagree": 0, "too_close_to_tell": 1}, "mean_difference": 0.157, "mean_absolute_difference_as_percent_of_the_mean_size": 5.4, "mean_absolute_difference_in_changes_between_members_as_percent_of_their_mean_size": 13.9}}}, {"quantity": "the wurtzite phase's C33, in GPa", "methods_and_checks": ["DFT, for one domain at 0 K, from structures that the learned potential PET-MAD proposed. Each functional has its own relaxations. Against measurements, the stiffness of stress-free cells in r²SCAN+rVV10 had errors of −2 to +5% (5 values) in GaN."], "members": [{"member": "Sc", "r²SCAN+rVV10": 332.0, "r²SCAN": 330.0, "PBEsol": 314.0, "LDA": 335.0}, {"member": "B", "r²SCAN+rVV10": 399.0, "r²SCAN": 394.0, "PBEsol": 379.0, "LDA": 406.0}, {"member": "Y", "r²SCAN+rVV10": 317.0, "r²SCAN": 314.0, "PBEsol": 298.0, "LDA": 318.0}, {"member": "Gd", "r²SCAN+rVV10": 321.0, "r²SCAN": 317.0, "PBEsol": 301.0, "LDA": 322.0}, {"member": "La", "r²SCAN+rVV10": 324.0, "r²SCAN": 320.0, "PBEsol": 303.0, "LDA": 325.0}, {"member": "Lu", "r²SCAN+rVV10": 323.0, "r²SCAN": 320.0, "PBEsol": 305.0, "LDA": 326.0}, {"member": "In", "r²SCAN+rVV10": 361.0, "r²SCAN": 357.0, "PBEsol": 343.0, "LDA": 367.0}], "agreement": {"margin": 1.5, "all methods": {"on_each_member's_sign": {"agree": 7, "disagree": 0}, "on_each_pair's_order": {"agree": 20, "disagree": 0, "too_close_to_tell": 1}}, "r²SCAN against r²SCAN+rVV10": {"on_each_member's_sign": {"agree": 7, "disagree": 0}, "on_each_pair's_order": {"agree": 20, "disagree": 0, "too_close_to_tell": 1}, "mean_difference": -3.57, "mean_absolute_difference_as_percent_of_the_mean_size": 1.1, "mean_absolute_difference_in_changes_between_members_as_percent_of_their_mean_size": 3.6}, "PBEsol against r²SCAN+rVV10": {"on_each_member's_sign": {"agree": 7, "disagree": 0}, "on_each_pair's_order": {"agree": 20, "disagree": 0, "too_close_to_tell": 1}, "mean_difference": -19.1, "mean_absolute_difference_as_percent_of_the_mean_size": 5.6, "mean_absolute_difference_in_changes_between_members_as_percent_of_their_mean_size": 4.5}, "LDA against r²SCAN+rVV10": {"on_each_member's_sign": {"agree": 7, "disagree": 0}, "on_each_pair's_order": {"agree": 20, "disagree": 0, "too_close_to_tell": 1}, "mean_difference": 3.14, "mean_absolute_difference_as_percent_of_the_mean_size": 0.9, "mean_absolute_difference_in_changes_between_members_as_percent_of_their_mean_size": 9.0}}}]}